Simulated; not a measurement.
{"formula": "Sc3Ag2Sn4", "space_group": "C2/m", "property": "electric field gradients and quadrupole couplings", "method": {"name": "r²SCAN", "program": "dft", "known_error": "In our tests on 74 crystals, 83 quadrupole couplings of various elements lay typically 10% from the measured ones, and within 25% four times in five, though small ones can be far off."}, "notes": ["The gradients are for atoms at rest. Vzz is the tensor's principal value of largest size. A coupling is the size of eQVzz/h, for the isotope's tabulated quadrupole moment Q (Stone, IAEA, INDC(NDS)-0833, 2021). A site's number counts its element's sites in the structure's order.", "Spin–orbit coupling is left out, which can move the gradients at and beside Sn. In our tests it moved some heavy elements' by next to nothing, and Bi's in Bi₂Se₃ by over half."], "caution": "Some of these results are doubtful; see the notes after them.", "structure": {"cell": {"a": 15.882, "b": 4.312, "c": 6.603, "beta": 114.84}, "sites": [["Sc", "2a", 0, 0, 0], ["Sc", "4i", 0.1221, 0, 0.6095], ["Ag", "4i", 0.3131, 0, 0.0221], ["Sn", "4i", 0.2138, 0, 0.2961], ["Sn", "4i", 0.497, 0, 0.71]], "relaxed_in": "r²SCAN", "starting_structure": "a calculated one from the Alexandria database"}, "values": {"sites": {"Sc1": {"Vzz_1e21_V_per_m2": -2.4, "asymmetry": 1.0, "isotope": "45Sc", "quadrupole_coupling_size_MHz": 12.8, "highest_NQR_line_MHz": 2.44}, "Sc2": {"Vzz_1e21_V_per_m2": -0.76, "asymmetry": 0.14, "Vzz_axis": "at 78° to its shortest bond (to Sn)", "isotope": "45Sc", "quadrupole_coupling_size_MHz": 4.05, "highest_NQR_line_MHz": 0.866}, "Ag": {"Vzz_1e21_V_per_m2": -3.39, "asymmetry": 0.52}, "Sn1": {"Vzz_1e21_V_per_m2": -17.9, "asymmetry": 0.05}, "Sn2": {"Vzz_1e21_V_per_m2": -14.0, "asymmetry": 0.59}}}, "ground_state": {"method": "r²SCAN", "program": "dft", "energy_above_hull_meV_per_atom": 83, "magnetic_order": "none"}, "notes_on_the_results": {"notes": ["At Ag, Sn1 and Sn2, a coarser mesh of k-points may change the gradient by up to a quarter, or by 0.04 × 10²¹ V/m² where it is small.", "Where the asymmetry is near 1, Vzz's sign and axis say little."]}, "run_times": {"this_property": ["r²SCAN single point with electric field gradients, 2 runs (9 atoms): 23 s (1,024 k-points) and 44 s (2,340 k-points) on 16 vCPUs (AMD EPYC)."]}}